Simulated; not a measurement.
{"formula": "Zr2Te3Se", "space_group": "P-3m1", "property": "one free layer's structure and bands, and the energy to peel it off the crystal", "method": {"name": "r²SCAN+rVV10", "program": "dft", "known_error": "In our tests its exfoliation energies lay within the wide scatter of measurements for three crystals and 35% under the one measurement for a fourth, and of gapless layers only graphene has been compared, whose work function it put 0.3 eV too low."}, "notes": ["The layer's values leave out spin–orbit coupling.", "The shortest contact between the crystal's layers is Te–Te.", "The layer was relaxed with about 14 Å of vacuum between its images, keeping its symmetry, and wasn't tested for distortions or unstable vibrations. Its cell is converged to about 0.3% by its stress, with any steps made between relaxations in fixed cells.", "The space group and the ground state are the bulk crystal's, as are the sizes of the errors in the later notes, though their warnings about the method hold for the layer too."], "structure": {"free_layer": {"layer_group_in_its_standard_setting": "p-3m1", "cell": {"a": 7.862, "b": 7.862, "gamma": 120.0}, "columns": ["element", "x", "y", "height_Å"], "atoms": [["Zr", 0.0, 0.0, 0.0], ["Zr", 0.0, 0.5, 0.0], ["Zr", 0.5, 0.0, 0.0], ["Zr", 0.5, 0.5, 0.0], ["Te", 0.1663, 0.3326, -1.809], ["Te", 0.1663, 0.8337, -1.809], ["Te", 0.6674, 0.8337, -1.809], ["Te", 0.3326, 0.1663, 1.809], ["Te", 0.8337, 0.1663, 1.809], ["Te", 0.8337, 0.6674, 1.809], ["Se", 0.6667, 0.3333, -1.463], ["Se", 0.3333, 0.6667, 1.463]], "relaxed_in": "r²SCAN+rVV10"}, "bulk_crystal": {"cell": {"a": 7.862, "c": 6.689}, "sites": [["Zr", "1a", 0, 0, 0], ["Zr", "3e", 0.5, 0, 0], ["Te", "6i", 0.1667, 0.8333, 0.2697], ["Se", "2d", "1/3", "2/3", 0.7789]], "relaxed_in": "r²SCAN+rVV10", "starting_structure": "a calculated one from the Alexandria database"}}, "values": {"exfoliation_energy_meV_per_Å2": 19.9, "exfoliation_energy_meV_per_atom": 89, "layer_band_gap_eV": 0.0, "layer_work_function_eV": 5.04, "layer_magnetic_order": "none", "layer_thickness_between_outermost_nuclei_Å": 3.62, "layer_strain_when_freed_percent": 0.0, "layer_spacing_in_the_crystal_Å": 6.69, "shortest_contact_between_layers_Å": 3.83}, "ground_state": {"method": "r²SCAN+rVV10", "program": "dft", "energy_above_hull_meV_per_atom": 10, "magnetic_order": "none"}, "notes_on_the_results": {"notes": ["The layer's bands touch or nearly do, so in this method any gap is under 0.05 eV.", "The remaining notes are on the crystal's structure and ground state.", "Spin–orbit coupling takes the ground state's density of states at the Fermi level from 0.12 to 0.17 per eV per atom."]}, "run_times": {"this_property": ["r²SCAN+rVV10 single point, 10 runs (12 atoms): from 10 s (49 k-points, spin-polarised, cell with vacuum) to 40 s (490 k-points) on 16 vCPUs (AMD EPYC), summing to 3.9 min.", "r²SCAN+rVV10 single point, 2 runs (12 atoms, 49 k-points, cell with vacuum): 18 to 19 s each on 4 vCPUs (AMD EPYC).", "r²SCAN+rVV10 relaxation in a fixed cell, 2 runs (12 atoms, 49 k-points, cell with vacuum, 6 steps): 14 to 15 s each on 16 vCPUs (AMD EPYC).", "r²SCAN+rVV10 single point with band energies, 4 runs (12 atoms, 49 k-points, cell with vacuum): from 12 s (bands at 15 k-points) to 24 s (bands at 52 k-points) on 16 vCPUs (AMD EPYC), summing to 66 s.", "Together these used 89 vCPU-minutes."]}}